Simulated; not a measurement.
{"step": "CH2CHCCH* → CH2CHCC* + H*", "face": "Al₃Ta(110)", "about": "Part of a network of reactions for the thermal atomic layer deposition of Al3Ta on itself. The slab was cut from the crystal at rev-vdW-DF2's lattice (a = 3.846, c = 8.550 Å), and is 8.1 Å thick, with its lowest 57% of atoms held and Al outermost. In rev-vdW-DF2 it had the lowest surface energy of 23 endings of 9 low-index faces that aren't polar, each in its smallest cell, at chemical potentials midway between those of the film's equilibria with its two neighbouring solids. In rev-vdW-DF2's tests of this slab with Cl, CO and an adatom, a finer k-mesh than the energies' moved an energy of adsorption by up to 0.01 eV (0.7%), a wider cell (where the site was the same) by 0.01 eV (0.6%), and more held layers by 0.04 eV (2.3%), where the percentages are of those energies' mean size.", "method": "Plane-wave PAW DFT in our DFT code. rev-vdW-DF2 made the structures and vibrations, from starts that learned potentials proposed, and r²SCAN+rVV10, optB88-vdW and RPBE are single points on those structures. optB88-vdW is close kin to rev-vdW-DF2, so their agreement shows little, and RPBE has no dispersion, so it binds large fragments too weakly. A star marks what is adsorbed. Each fragment is alone in its cell on a clean face, where a film that grows is crowded and rough. Energies are electronic, with no zero-point energy unless they say so. The slab is Al66Ta18, with its lowest 48 atoms held, in a cell of 1.40 nm² by 25 Å, with a dipole correction. Its k-mesh is 2×2 shifted for structures and 3×3 for energies, which are extrapolated from a Gaussian smearing of 0.2 eV. Each energy had a search for lower electronic states. rev-vdW-DF2's also tested for a magnet, and the other methods have spin only where it found one. Wavenumbers are with the slab held still, so by the reduced mass the stretch of a bond to one of its atoms is too low, by up to about half where that atom is much the lighter. Reactants and products are each at their lowest found, and apart, from runs that aren't among those timed here. Free molecules and solids were relaxed in rev-vdW-DF2 too, in cells and meshes of their own, and each method has one cutoff for them and the slab. Atoms count as bonded within 1.22 times the sum of their covalent radii plus 0.1 Å, and hollows of different stacking aren't told apart.", "search": "The learned potential PET-MAD began 18 scans and 40 guesses with the bonds half made, and refined the lowest, which it also tried at 24 other places. Another learned potential climbed from 32 copies of the lowest tops. DFT tried 3 of the lowest paths, and a lower one may exist. Moves between sites and conformers are taken to be faster than the step. One calculator jumped between all these structures, which is the likely cause of any warning on its trajectory's energy.", "known_errors": ["Against 15 barriers of small molecules on Ru, Rh, Ir and NiAl, derived from measurements (three are those of functionals that match molecular beams, one of them RPBE), the mean absolute error was 0.41 eV (46% of the mean size) in rev-vdW-DF2, 0.50 (55%) in r²SCAN+rVV10, 0.35 (39%) in optB88-vdW and 0.16 (18%) in RPBE. On average rev-vdW-DF2 put the 7 from the gas 0.56 eV (77%) too low, the 5 splittings on the surface 0.29 eV (31%) too low and the 3 recombinations 0.28 eV (22%) too high. In rev-vdW-DF2, 29 differences between them of over 0.2 eV (0.87 on average) were 58% off, and 86% had the right sign. So rev-vdW-DF2 missed our pass mark (0.2 eV and 25%, with differences under 50% off and 85% right in sign). RPBE met it. Trends between faces are barely tested. No measured case had a halogen, a precursor or a large ligand, or was on Mo or a silicide.", "A random 162 steps were searched again on PET-MAD alone, about three times as hard and from another seed. In rev-vdW-DF2 its top was over 0.1 eV lower (about 14% of a typical barrier) in 24, and that much higher in 11. Only 10 of the lower ones were converged saddles that lead to the products, and those were at most 0.5 eV lower.", "As a test of the program alone, VASP made r²SCAN+rVV10 single points on the same structures for 1099 steps of smaller fragments without spin. Its barriers differed from our DFT code's by a mean 0.004 eV (0.6% of their mean size), and by at most 0.03."], "outcome": "The top is a saddle that was converged on DFT's forces, with a negative curvature along its mode. DFT relaxations from its two sides gave the structures before and after it. Those could stop at 0.05 eV/Å, so either may be a shelf and no true minimum.", "top_above_the_reactants_eV": {"rev-vdW-DF2": 1.22, "r²SCAN+rVV10": 1.26, "optB88-vdW": 1.24, "RPBE": 1.33, "range": "0.11 eV, 9% of their mean size (0.04 eV without RPBE)"}, "top_above_the_free_molecule_eV": {"rev-vdW-DF2": -0.93, "r²SCAN+rVV10": -0.95, "optB88-vdW": -0.87, "RPBE": 0.16, "range": "1.11 eV, 153% of their mean size (0.08 eV without RPBE)", "signs": "differ, but only by RPBE's"}, "reaction_energy_eV": {"rev-vdW-DF2": 0.33, "r²SCAN+rVV10": 0.3, "optB88-vdW": 0.31, "RPBE": 0.38, "range": "0.08 eV, 24% of their mean size (0.03 eV without RPBE)", "signs": "agree"}, "rates": {"about": "By transition-state theory, at kT/h over the highest in free energy of the top and the two sides, with no tunnelling, diffusion or count of equivalent paths. Where two fragments meet, a constant is per site, and is to be multiplied by both coverages. The adsorbate's atoms vibrate harmonically on a rigid slab, with imaginary modes and those under 50 cm⁻¹ raised to that, which understates the entropy of what is loosely bound.", "°C": [200, 300, 400], "forward": {"rev-vdW-DF2_zero_point_change_to_the_top_eV": -0.16, "rev-vdW-DF2_prefactor_over_the_top_at_300_°C_per_s": "1.9e+13", "log10_rate_constant_per_s": {"rev-vdW-DF2": [1.9, 3.9, 5.4], "r²SCAN+rVV10": [1.5, 3.6, 5.1], "optB88-vdW": [1.6, 3.7, 5.2], "RPBE": [0.8, 3.0, 4.6], "range": [1.1, 0.9, 0.8], "range_without_RPBE": [0.4, 0.3, 0.3]}}, "backward": {"rev-vdW-DF2_zero_point_change_to_the_top_eV": -0.03, "rev-vdW-DF2_prefactor_over_the_top_at_300_°C_per_s": "1.2e+13", "log10_rate_constant_per_s": {"rev-vdW-DF2": [3.8, 5.5, 6.6], "r²SCAN+rVV10": [3.1, 4.9, 6.1], "optB88-vdW": [3.4, 5.1, 6.4], "RPBE": [3.3, 5.0, 6.3], "range": [0.7, 0.6, 0.5], "range_without_RPBE": [0.7, 0.6, 0.5]}}, "from_the_gas": {"about": "Of an ideal gas that is trapped at every collision, and then either leaves or takes this step, on 15 sites a nm².", "collisions_per_site_and_s_at_10_Pa": [11000.0, 10000.0, 9400.0], "log10_chance_per_collision": {"rev-vdW-DF2": [0.0, 0.0, 0.0], "r²SCAN+rVV10": [0.0, 0.0, 0.0], "optB88-vdW": [0.0, 0.0, 0.0], "RPBE": [-6.4, -6.3, -6.1], "range": [6.4, 6.3, 6.1], "range_without_RPBE": [0.0, 0.0, 0.0]}}}, "in_rev-vdW-DF2": {"apart": {"CH2CHCCH*": "C to 2 Al; C to 1 Al and 1 Ta; C to 1 Al (×2)", "CH2CHCC*": "C to 2 Al and 1 Ta; C to 1 Al and 1 Ta; C to 1 Al (×2)", "H*": "H to 2 Al"}, "along_the_path": {"before": {"eV_against_the_top_on_the_structures_mesh": -1.05, "parting_C1–H2_Å": 1.11, "bonded": "C to 2 Al and 1 Ta; C to 1 Al and 1 Ta; C to 1 Al (×2)"}, "top": {"eV_against_the_top_on_the_structures_mesh": 0.0, "parting_C1–H2_Å": 1.8, "bonded": "C to 2 Al and 1 Ta; H to 1 Al; C to 1 Al and 1 Ta; C to 1 Al (×2)"}, "after": {"eV_against_the_top_on_the_structures_mesh": -0.93, "parting_C1–H2_Å": 3.0, "bonded": "C to 2 Al and 1 Ta; H to 2 Al; C to 1 Al and 1 Ta; C to 1 Al (×2)"}}, "at_the_top": {"bonds_to_the_slab_Å": {"C1–Al(s)": [1.91, 2.19], "C1–Ta(s)": [2.3], "H2–Al(s)": [1.68], "C3–Ta(s)": [2.2], "C3–Al(s)": [2.28], "C4–Al(s)": [2.17], "C6–Al(s)": [2.02]}, "own_bonds_Å": {"C1–C3": 1.38, "C3–C4": 1.42, "C4–H5": 1.1, "C4–C6": 1.52, "C6–H7": 1.11, "C6–H8": 1.1}, "bader_charge_e": -3.29, "bader_charges_e": {"C1": -1.25, "H2": -0.47, "C3": -0.6, "C4": -0.37, "H5": 0.02, "C6": -0.62, "H7": 0.0, "H8": -0.01}, "work_function_eV": {"clean": 4.01, "with_it": 4.17}, "d_band_centre_of_the_bonded_atoms_when_clean_eV": 0.47, "largest_move_of_a_slab_atom_Å": 0.28, "wavenumbers_cm-1": "873i 144 186 222 298 347 415 436 510 537 628 680 831 902 1012 1049 1073 1235 1386 1440 1523 2875 2949 2965", "structure_Å": "C1 0.00 0.00 0.84; H2 1.42 0.68 1.72; C3 0.09 -1.37 0.98; C4 -0.15 -2.38 1.95; H5 -0.62 -2.07 2.89; C6 0.89 -3.49 1.98; H7 1.67 -3.24 2.73; H8 0.51 -4.49 2.22; Ta(s) 0.34 -1.04 -1.18; Al(s) -1.23 1.28 0.12; Al(s) 1.75 1.12 0.14; Al(s) -1.12 -3.12 0.16; Al(s) 1.78 -3.30 0.17"}}, "notes": ["No barrier was sought between the gas and its adsorbed state."], "run_times": ["a search for a fragment's poses with the learned potential PET-MAD (92 atoms): 505 s on 16 vCPUs (Intel Xeon).", "a search for a step's saddles with the learned potential PET-MAD (92 atoms): 471 s on 16 vCPUs (Intel Xeon).", "rev-vdW-DF2 search for a saddle and its ends in our DFT code, with the learned potential PET-MAD choosing the steps, 2 runs (92 atoms): 466 to 1,743 s each on 16 vCPUs (AMD EPYC, Intel Xeon).", "rev-vdW-DF2 relaxation of a slab in our DFT code (84 atoms): 35 s on 16 vCPUs (AMD EPYC).", "rev-vdW-DF2 single point on a slab in our DFT code, with a search for lower electronic states, 3 runs (84 to 92 atoms): 18 to 502 s each on 16 vCPUs (AMD EPYC, Intel Xeon).", "r²SCAN+rVV10 single point on a slab in our DFT code, with a search for lower electronic states, 2 runs (84 to 92 atoms): 126 to 161 s each on 16 vCPUs (AMD EPYC).", "optB88-vdW single point on a slab in our DFT code, with a search for lower electronic states, 2 runs (84 to 92 atoms): 29 to 41 s each on 16 vCPUs (AMD EPYC).", "RPBE single point on a slab in our DFT code, with a search for lower electronic states, 2 runs (84 to 92 atoms): 28 to 63 s each on 16 vCPUs (AMD EPYC, Intel Xeon).", "searches for saddles and their ends with a learned potential, and not DFT (92 atoms): 20 s on one shared H100.", "rev-vdW-DF2 force constants of an adsorbate by finite differences in our DFT code, 2 runs (92 atoms): 756 to 914 s each on 16 vCPUs (Intel Xeon)."]}